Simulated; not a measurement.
{"formula": "BaI2", "space_group": "Pnma", "property": "relaxed structure and ground state", "method": {"name": "PBE+D3", "program": "dft", "in_general": "The crystal is relaxed with density functional theory in a plane-wave PAW code, using PBE+D3, with spin. That is PBE, a GGA functional, with the D3(BJ) correction for dispersion forces. DFT starts from a learned potential's guess (PET-MAD or PET-OMat) where that lies near the starting structure, and from the starting structure too where the guess goes far. A few collinear magnetic orders are tried wherever a moment survives, and the relaxation keeps the starting symmetry unless such an order lowers it. All this is at 0 K, for perfectly ordered crystals, without zero-point energy, spin–orbit coupling or a Hubbard U.", "caveats": ["Spin–orbit coupling, which is left out, may narrow this gap. In our tests on 207 iodides, pooled over methods from PBE and r²SCAN to hybrids and G₀W₀, it took 0.2 eV off the gap in the median, and up to 0.5."]}, "values": {"volume_Å3_per_atom": 41.19, "density_g_per_cm3": 5.26, "formation_energy_eV_per_atom": -1.862, "band_gap_eV": 3.3, "least_direct_gap_eV": 3.3, "magnetic_order": "none"}, "structure": {"cell": {"a": 8.812, "b": 5.273, "c": 10.637}, "sites": [["Ba", "4c", 0.2473, 0.25, 0.1191], ["I", "4c", 0.0264, 0.25, 0.8315], ["I", "4c", 0.1438, 0.25, 0.43]], "relaxed_in": "PBE+D3", "starting_structure": "a measured one from the Crystallography Open Database", "before_relaxation": {"space_group": "Pnma", "cell": {"a": 8.922, "b": 5.304, "c": 10.695}, "sites": [["Ba", "4c", 0.2366, 0.25, 0.1215], ["I", "4c", 0.029, 0.25, 0.8387], ["I", "4c", 0.1393, 0.25, 0.4265]]}}, "measured": ["Measured at an unlisted temperature: a = 8.922 Å, b = 5.304 Å and c = 10.695 Å (Brackett et al., Journal of Physical Chemistry 67, 2132, 1963; COD 1527184). The relaxed volume is 2.3% smaller. In the measured cell, the relaxed fractional coordinates put every atom within 0.10 Å of its measured place."], "notes_on_the_results": {"notes": ["Relaxed BaI₂: space group Pnma, 12 atoms in the primitive cell, 41.19 Å³ per atom, 5.26 g/cm³", "Neighbours: Ba has 9 I at 3.43 to 4.00 Å. I1 has 5 Ba (2 at 3.61, 1 at 3.63 and 2 at 4.00 Å). I2 has 4 Ba (1 at 3.43, 2 at 3.45 and 1 at 3.53 Å).", "Formation energy: −1.862 eV per atom, from bcc Ba (space group Im-3m) and solid I₂ (space group Cmce).", "Magnetism: no moments survive from a start with parallel spins.", "Band gap (PBE+D3): 3.30 eV, direct, at Γ. Spin–orbit coupling, which is left out, may narrow this gap. In our tests on 207 iodides, pooled over methods from PBE and r²SCAN to hybrids and G₀W₀, it took 0.2 eV off the gap in the median, and up to 0.5."]}, "run_times": {"this_calculation": ["PBE+D3 single point (12 atoms, 24 k-points, spin-polarised): 13 s on 4 vCPUs (AMD EPYC).", "PBE+D3 relaxation (12 atoms, 24 k-points, 5 steps): 14 s on 4 vCPUs (AMD EPYC).", "PBE+D3 relaxation (12 atoms, 90 k-points, 2 steps): 5 s on 16 vCPUs (AMD EPYC).", "PBE+D3 single point with band energies, 2 runs (12 atoms, 24 k-points): 9 s (bands at 14 k-points) and 21 s (bands at 58 k-points) on 4 vCPUs (AMD EPYC).", "s-dftd3, D3 dispersion energies at several volumes (12 atoms): 1 s on 4 vCPUs (AMD EPYC).", "Together these used 5.2 vCPU-minutes."]}}